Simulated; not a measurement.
{"property": "capture of carriers at a defect's level", "host": "4H-SiC", "formula": "SiC", "space_group": "P6_3mc", "defect": "F on a site of C next to an interstitial F", "symbol": "F_C–F_i", "level": "(+1/0)", "lies_on": "the quasi-cubic site of C", "series": ["Capture at the levels of F_C–F_i in 4H-SiC", "Capture at the (+1/0) level of F_C in 4H-SiC, alone and with a neighbouring defect", "Capture at the (+1/0) level of F_i in 4H-SiC, alone and with a neighbouring defect"], "method": "Every value is calculated by DFT, and not measured, in our plane-wave PAW DFT code. Each is under its method's name: the screened hybrid HSE06; DD-r²SCAN, which is r²SCAN with a share of 1/ε∞ = 0.151 of unscreened exact exchange; the middle-range hybrid HISS; or plain r²SCAN, whose gap is too narrow. The cell has 160 sites, on r²SCAN's lattice, with a shifted 2×2×2 k-mesh and smooth cutoffs centred on 510 eV (HSE06 and HISS) and 570 eV (DD-r²SCAN and r²SCAN). Each charge's start came from a search of many sites, shapes and spins in r²SCAN and HSE06, on an earlier build. HSE06 relaxed those starts. To find two states that a downhill path joins, one charge's structure is then given the other charge and relaxed. Each method relaxed both states at those spins, and followed each along the line through the minima, with closed shells kept unpolarised. Lower electronic states were searched for at both minima's structures, and not at the other points. The points take a looser SCF tolerance than the default, which moved a test's energy by under 0.2 meV. Where the carrier leaves its orbital on the defect, the difference of the two curves is extended as a straight line. Levels have Kumagai and Oba's correction (Phys. Rev. B 89, 195205), and count from that method's own band edges. The ions beyond the cell are added, as a second vibration that a point charge displaces, to the relaxation energies, Huang–Rhys factors, light, barriers and cross-sections. Cross-sections follow Alkauskas, Yan and Van de Walle (Phys. Rev. B 90, 075202), on each method's anharmonic curves. All take HSE06's electron–phonon coupling with the bands within 26 meV of the edge, uncorrected for the cell's charge, and a point charge's Sommerfeld factor at HSE06's harmonic mean mass. That analysis is by our own code. There is no spin–orbit coupling, dispersion term, vibrational entropy or narrowing of the gap by vibrations.", "lab_check": {"result": "This kind missed most of the marks that were set before it was compared with measurements. Only its levels passed. The figures are HSE06's, mostly for Si, Ge and GaN, and no gate oxide or silicon nitride was checked.", "levels": "Passed in HSE06 and DD-r²SCAN, and missed in the other two. 55 of 57 were found, and missed by 0.13 eV on average (10% of the gap), and by up to 0.67. DD-r²SCAN's missed by 0.13, HISS's by 0.18 and r²SCAN's by 0.28. Differences within a host missed by 0.14 eV, which is 90% of their mean size, though those over 0.2 eV had the right sign in 93% of pairs. The only three in oxides (Ga₂O₃ and ZnO) were all about 0.4 eV too shallow (34 to 71% of their depth). HSE06's gaps of GaN and AlN are 8% too narrow, and the other hybrids' 5 to 16% too wide. Oxides' gaps may be further off.", "relaxation_energies": "Missed. 20 were too large by 0.17 eV on average (53% of the measured mean), as an offset and not a factor, and the other hybrids' were larger still. In GaN about 0.07 eV of that comes from how the measured ones are defined. Changes within a host were good to 28%, and those over 0.1 eV had the right sign in 96% of pairs. Ten phonon energies were 37% too low, largely as they leave out the ions beyond the cell.", "light": "Missed. All 16 energies were too low, by 0.45 eV on average (17%; DD-r²SCAN's missed by 12% and HISS's by 11%) and by up to 1.3 in ZnO, though changes over 0.2 eV within a host all had the right sign. Ten widths in GaN were within 11% on average, but their order was unreliable.", "cross_sections": "Missed badly. 30 of 44 got a value. The 16 that release under three times their relaxation energy were off by a median factor of 10, and by up to 10⁵. The other 14 were off by a median factor of about 6,000, and by up to 10¹⁰ or more, nearly all too low, as were all 7 at attractive centres.", "barriers": "Missed. The cross-sections' own had a value for only 11, which missed by 0.02 eV on average, or as much as their size. Of the 16 classical barriers on the curves, 8 were under 0.1 eV, and the rest were 0.12 to 2.3 eV. So a high barrier or a small cross-section here doesn't show that the real capture is slow."}, "known_error": "A random sample, of 69 levels of 25 defects, was repeated in HSE06 in a cell about twice as large, at one k-point. In gaps over 2 eV the levels moved by 0.3% of the gap on average, the relaxation energies by 1.5% of their mean and the barriers by 5% of theirs. In narrower gaps those were 1.3%, 7% and 27%, the last mostly in a few cases. Cross-sections typically moved under twofold, but at worst by over 10⁵ (in Ge). By the later, fuller set of those repeats, about one in nine distances between the minima, and one in seven Huang–Rhys factors, moved by 10% or more. Searching 26 crossings in all coordinates changed their barriers by about 20% of their mean, and lowered 5 by over 0.1 eV. In a small cell, VASP's HSE06 repeated 172 sums of the two relaxation energies to 0.3% of their mean in the wider gaps, and to 0.5% in the narrower. In one more it ended in another electronic state, and was 55% higher. A barrier that rests on an extended curve is rough. Searching 61 defects again, with three times the random moves, found a lower state at 7 of their 183 stable charges (4%).", "definitions": "Q is the mass-weighted distance along the straight line from the higher charge's minimum (x = 0) to the lower's (x = 1). A charge's relaxation energy is its energy at the other's structure above its own minimum. Its phonon energy is from the cell's curvature along Q about that minimum, and its Huang–Rhys factor counts the phonons in its relaxation. A barrier on the curves is the least classical energy at which the two states meet, with the carrier at its band's edge. Tunnelling or a crossing off the line can make a real activation energy far lower, and a repulsive centre's field adds to it. Marcus's is (released − λ)²/4λ, for the mean relaxation energy λ, where the two are within twofold. A capture is inverted if it releases more than the final charge's relaxation energy. Light's energies are vertical ones, between the level and that band's edge. They're given where they lie in the gap and both charges keep the carrier on the defect, and don't show that it glows. A width is at half height, for a Gaussian. It takes one vibration along the line for all those in the cell, and so is narrower than they would give wherever soft and stiff ones both take part. A cross-section is for direct capture by many phonons alone, into one final structure, and is the coefficient over √(3kT/m), with the density-of-states mass. It leaves out capture through excited or hydrogen-like states, other vibrations, Auger capture and light, so a real one can be far larger. The carrier is taken to be in its band, though many oxides trap holes by themselves. A host's atom between the sites, with an empty site beside it, has sometimes just swung aside by about 1 Å, with its bonds whole. A small v is a vacancy.", "band_gap_eV": {"HSE06": 3.14, "DD-r²SCAN": 3.5, "HISS": 3.68, "r²SCAN": 2.61}, "level_above_valence_band_eV": {"HSE06": 2.72, "DD-r²SCAN": 2.95, "HISS": 3.25, "r²SCAN": 2.26}, "distance_between_the_minima_u½Å": {"HSE06": 0.44, "DD-r²SCAN": 0.47, "HISS": 0.5, "r²SCAN": 0.4}, "longest_move_of_an_atom_Å": {"HSE06": 0.03, "DD-r²SCAN": 0.04, "HISS": 0.05, "r²SCAN": 0.03}, "part_of_each_relaxation_energy_from_ions_beyond_the_cell_eV": 0.09, "states": [{"charge": 1, "net_spin_μB": 1, "structure_in_HSE06": "One F lies between the sites, with 2 Si at 1.76 to 1.80 Å and 1 F at 2.03 Å. One F lies between the sites, with 2 Si at 1.76 to 1.79 Å and 1 F at 2.03 Å. Those two atoms are 2.03 Å apart.", "relaxation_energy_eV": {"HSE06": 0.15, "DD-r²SCAN": 0.15, "HISS": 0.15, "r²SCAN": 0.14}, "phonon_energy_meV": {"HSE06": 50, "DD-r²SCAN": 49, "HISS": 48, "r²SCAN": 52}, "Huang_Rhys_factor": {"HSE06": 1.9, "DD-r²SCAN": 2.0, "HISS": 2.1, "r²SCAN": 1.7}}, {"charge": 0, "net_spin_μB": 0, "structure_in_HSE06": "One F lies 0.99 Å from a 4-fold site of C, with 2 Si at 1.73 to 1.85 Å and 1 F at 2.04 Å. One F lies between the sites, with 2 Si at 1.76 to 1.81 Å and 1 F at 2.04 Å. Those two atoms are 2.04 Å apart.", "relaxation_energy_eV": {"HSE06": 0.14, "DD-r²SCAN": 0.15, "HISS": 0.15, "r²SCAN": 0.14}, "phonon_energy_meV": {"HSE06": 48, "DD-r²SCAN": 47, "HISS": 45, "r²SCAN": 50}, "Huang_Rhys_factor": {"HSE06": 1.9, "DD-r²SCAN": 2.0, "HISS": 2.0, "r²SCAN": 1.7}}], "electron_capture": {"reaction": "F_C–F_i(+1) + e⁻ → F_C–F_i(0)", "centre": "attractive", "energy_released_eV": {"HSE06": 0.42, "DD-r²SCAN": 0.56, "HISS": 0.43, "r²SCAN": 0.35}, "barrier_on_the_curves_eV": {"r²SCAN": 0.09}, "Marcus's_barrier_eV": {"HSE06": 0.13, "DD-r²SCAN": 0.28, "HISS": 0.13, "r²SCAN": 0.08}, "emitted_light_eV": {"HSE06": 0.27, "DD-r²SCAN": 0.41, "HISS": 0.28, "r²SCAN": 0.21}, "its_width_at_0_K_eV": {"DD-r²SCAN": 0.27}, "absorbed_light_that_frees_the_carrier_eV": {"HSE06": 0.56, "DD-r²SCAN": 0.71, "HISS": 0.58, "r²SCAN": 0.49}, "no_cross_section": "No usable electron–phonon coupling was obtained."}, "hole_capture": {"reaction": "F_C–F_i(0) + h⁺ → F_C–F_i(+1)", "centre": "neutral", "energy_released_eV": {"HSE06": 2.72, "DD-r²SCAN": 2.95, "HISS": 3.25, "r²SCAN": 2.26}, "barrier_on_the_curves_eV": {"HSE06": "over 2.5", "DD-r²SCAN": "over 2.5", "HISS": "over 2.5", "r²SCAN": "over 2.5"}, "Marcus's_barrier_eV": {"HSE06": "over 2.5", "DD-r²SCAN": "over 2.5", "HISS": "over 2.5", "r²SCAN": "over 2.5"}, "emitted_light_eV": {"HSE06": 2.58, "DD-r²SCAN": 2.8, "HISS": 3.1, "r²SCAN": 2.12}, "its_width_at_0_K_eV": {"HSE06": 0.28, "DD-r²SCAN": 0.28, "HISS": 0.28, "r²SCAN": 0.27}, "absorbed_light_that_frees_the_carrier_eV": {"HSE06": 2.87, "DD-r²SCAN": 3.09, "HISS": 3.4, "r²SCAN": 2.39}, "doubts_on_the_cross_section": "In HSE06 the capture releases over three times its relaxation energy, where one vibration gives far too little, and other routes usually take over.", "direct_multiphonon_cross_section_at_300_K_cm²": {"HSE06": "under 1e-24", "DD-r²SCAN": "under 1e-24", "HISS": "under 1e-24", "r²SCAN": "under 1e-24"}, "in_HSE06": {"coupling_eV_per_u½Å": 0.0037, "coupling_taken_at": "F_C–F_i(+1)", "Sommerfeld_factor_at_300_K": 1.0}}, "agreement_between_methods": {"the_level_lies": {"in the gap's upper half": "HSE06, DD-r²SCAN, HISS and r²SCAN"}, "the_lower_barrier_on_the_curves_is": {"the electron's": "HSE06, DD-r²SCAN, HISS and r²SCAN"}, "the_electron's_capture_is": {"inverted": "HSE06, DD-r²SCAN, HISS and r²SCAN"}, "the_hole's_capture_is": {"inverted": "HSE06, DD-r²SCAN, HISS and r²SCAN"}, "range_of_λ_among_the_hybrids_as_percent_of_its_mean": 3}, "atoms_in_HSE06": {"orbital_that_takes_the_carrier": "By Löwdin's projections at x = 0.5 and one k-point, which can make like atoms differ, it has 14% on Si4 (mostly p), 12% on Si3 (mostly p), 10% on Si2 (mostly p) and 6% on Si1 (mostly p), and 18% on the half of the atoms that is furthest from the defect.", "bonds_and_near_distances_that_change_most_Å_from_+1_to_0": ["Si4–F1 1.801 → 1.855", "Si1–F1 1.760 → 1.725", "Si7–C2 1.925 → 1.904", "Si6–C3 1.927 → 1.909", "Si3–F2 1.793 → 1.810", "Si5–C1 1.942 → 1.929"], "columns": "atom | place at x = 0, in Å from the defect's middle | move to x = 1, in Å | moments at x = 0 and 1, in μB | Bader charges likewise", "nearest_atoms": ["F1 | 0.72 -0.40 -0.59 | -0.02 0.01 -0.02 | 0.02 0.00 | -0.97 -0.98", "F2 | -0.72 0.40 0.59 | -0.01 0.00 0.01 | 0.03 0.00 | -0.98 -0.99", "Si1 | 0.11 -0.06 -2.21 | -0.01 0.01 0.01 | 0.04 0.00 | 2.92 2.92", "Si2 | -1.80 -0.99 0.78 | 0.00 -0.01 0.00 | 0.08 0.00 | 2.87 2.83", "Si3 | -0.03 2.04 0.78 | 0.02 0.01 -0.01 | 0.10 0.00 | 2.85 2.79", "Si4 | 1.84 -1.05 0.66 | 0.00 0.00 0.03 | 0.10 0.00 | 2.85 2.75", "C1 | -1.48 0.85 -2.47 | -0.01 0.00 -0.01 | 0.01 0.00 | -2.85 -2.88", "C2 | 1.55 2.61 0.00 | 0.01 0.02 0.00 | 0.01 0.00 | -2.88 -2.91", "C3 | -1.50 -2.64 0.01 | -0.01 -0.02 0.00 | 0.01 0.00 | -2.87 -2.91", "C4 | 1.56 -0.90 2.50 | 0.01 -0.01 0.03 | 0.01 0.00 | -2.85 -2.87", "Si5 | -1.51 0.87 -4.41 | 0.00 0.00 0.00 | 0.01 0.00 | 2.84 2.84", "Si6 | -3.06 -3.57 0.64 | 0.00 0.00 0.00 | 0.02 0.00 | 2.83 2.83", "Si7 | 1.56 4.43 0.64 | 0.00 0.00 0.00 | 0.02 0.00 | 2.83 2.83"]}, "curves_in_HSE06": {"columns": "x | Q in u½Å | the cell's energy in eV above its own minimum, of F_C–F_i(+1) | of F_C–F_i(0). Brackets mark a point that the curve leaves out, as one charge's electrons are changing their state there or before it, and a dash one that wasn't obtained.", "points": ["-6.14 | -2.72 | 2.603 | (2.984)", "-4.65 | -2.06 | 1.426 | (1.780)", "-3.13 | -1.39 | 0.616 | (0.946)", "-1.54 | -0.68 | 0.143 | 0.351", "0.00 | 0.00 | 0.000 | 0.054", "0.25 | 0.11 | 0.004 | 0.031", "0.50 | 0.22 | 0.015 | 0.014", "0.75 | 0.33 | 0.033 | 0.003", "1.00 | 0.44 | 0.059 | 0.000", "2.60 | 1.15 | 0.396 | 0.143", "4.25 | 1.89 | 1.079 | 0.614", "5.85 | 2.60 | 2.093 | 1.419", "7.45 | 3.30 | 3.507 | 2.624"]}, "host_crystal": {"primitive_cell_Å": ["3.0779 0.0000 0.0000", "-1.5390 2.6655 0.0000", "0.0000 0.0000 10.0772"], "supercell_matrix": [[0, 4, 0], [2, -1, -1], [-5, -2, 0]], "nearest_image_Å": 12.3, "means_over_directions_in_r²SCAN": {"optical_permittivity": 6.64, "static_permittivity": 10.0, "mean_longitudinal_optical_phonon_meV": 121}, "masses_of_one_band_and_valley_in_HSE06": {"electron": {"density_of_states": 0.35, "harmonic_mean": 0.34}, "hole": {"density_of_states": 1.6, "harmonic_mean": 0.68}}}, "run_times": ["HSE06 relaxation and search for lower electronic states in our DFT code, 3 runs (161 atoms): 26 to 30 s each on one H100.", "HSE06 in our DFT code: both charges' relaxations, the points of both curves, and the searches for lower electronic states (161 atoms): 238 s on one H100.", "HSE06 relaxation of the perfect supercell, and band edges in the primitive cell, in our DFT code (160 atoms): 17 s on one H200.", "HSE06 electron–phonon couplings with the band edges in our DFT code (161 atoms): 146 s on one H100.", "DD-r²SCAN in our DFT code: both charges' relaxations, the points of both curves, and the searches for lower electronic states (161 atoms): 314 s on one H100.", "DD-r²SCAN relaxation of the perfect supercell, and band edges in the primitive cell, in our DFT code (160 atoms): 17 s on one H200.", "HISS in our DFT code: both charges' relaxations, the points of both curves, and the searches for lower electronic states (161 atoms): 247 s on one H100.", "HISS relaxation of the perfect supercell, and band edges in the primitive cell, in our DFT code (160 atoms): 24 s on one H200.", "r²SCAN in our DFT code: both charges' relaxations, the points of both curves, and the searches for lower electronic states (161 atoms): 1,369 s on 32 vCPUs (Intel Xeon 6975P-C).", "r²SCAN relaxation of the perfect supercell, and band edges in the primitive cell, in our DFT code (160 atoms): 28 s on 32 vCPUs (AMD EPYC)."]}